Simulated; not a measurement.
{"material": "amorphous Ni₅₅Ta₂₀Si₁₅Al₁₀", "family": "amorphous metals", "design": {"base": "Ni", "second": "Ta", "second_percent": 20, "third": "Al", "third_percent": 10, "fourth": "Si", "fourth_percent": 15}, "nominal_atomic_percent": {"Al": 10.0, "Ni": 55.0, "Si": 15.0, "Ta": 20.0}, "method": "One cell of this glass, which learned potentials quenched from the melt and DFT then relaxed. One cell's values scatter about the glass's. So fast a quench leaves more disorder than a real glass has, and the composition may really crystallise or unmix. VASP then calculated the cells in r²SCAN at one k-point, without spin. A cell counts as relaxed if no force is over 0.15 eV/Å. A learned potential proposes how the ions follow a strain, and directions in which it slides are pinned. That can leave one cell's modulus a fifth too high. The moduli are Voigt's averages, an upper bound. Neighbours are counted within the mean of their solid-angle shells, and their means are over the atoms. The mean bond length is over all those pairs. The check against measurements used each kind of bond's median instead, and not this mean. The formation energy is from the elements' crystals and molecules, whose runs had their own cutoff and k-meshes, with no correction.", "check_against_measurements": {"summary": "Against measurements on amorphous metals, this method's mean error, and its root-mean-square error in a change, were: density 3% high and 9% (31 cases); Young's modulus 9% low and 17% (58 cases, and 2 with no value). Over amorphous materials of all sorts, they were 1% high and 2% for 50 bond lengths, and 1% high and 13% for 53 coordination numbers. No formation energy or thermal conductivity was compared. Magnetisations were compared almost only for alloys rich in Fe, Co and Ni. The spins start parallel, so a dilute alloy can keep a moment here and really be no ferromagnet, as Co₄₅Y₅₅ did, with 0.12 T.", "properties": {"density": {"bar": "missed, with an error in a change of 9%, against a bar of 5.5% and 80% for predicting no change", "least_change_taken_as_resolved": "10%"}, "Young's modulus": {"bar": "missed, with an error in a change of 17% (20% among films), against a bar of 11% and 81% for predicting no change", "least_change_taken_as_resolved": "22%"}}}, "atoms_in_the_cell": {"Al": 10, "Ni": 55, "Si": 15, "Ta": 20}, "density_g_per_cm3": 9.953, "youngs_modulus_gpa": null, "mean_coordination": 12.12, "mean_bond_length_angstrom": 2.644, "formation_energy_ev_per_atom": -0.35, "bulk_modulus_gpa": null, "shear_modulus_gpa": null, "failures": [], "structure_from_the_learned_potential": {"cubic_cell_side_angstrom": 10.795, "positions_angstrom": {"Al": [[9.959, 10.553, 3.835], [9.241, 0.765, 0.185], [2.785, 0.236, 1.476], [3.301, 8.332, 9.544], [8.389, 8.067, 4.03], [1.54, 7.693, 0.973], [6.619, 4.548, 7.001], [4.278, 6.252, 1.112], [3.208, 4.353, 2.398], [7.636, 7.848, 6.93]], "Ni": [[3.687, 8.628, 1.144], [5.372, 7.533, 10.345], [4.871, 10.283, 2.362], [3.603, 7.756, 5.384], [3.196, 0.675, 6.824], [0.27, 10.251, 1.661], [4.172, 2.038, 5.032], [9.03, 4.611, 7.326], [9.35, 6.888, 8.489], [3.21, 5.9, 9.14], [5.923, 3.167, 8.97], [6.017, 8.021, 4.956], [9.295, 1.823, 2.559], [0.056, 5.983, 1.566], [10.47, 10.632, 9.01], [7.243, 2.788, 2.896], [8.752, 9.697, 5.917], [10.276, 3.075, 0.666], [10.126, 2.544, 6.929], [1.289, 1.419, 8.225], [2.506, 2.597, 0.889], [4.52, 3.924, 0.3], [2.054, 9.879, 8.23], [0.794, 1.19, 10.703], [0.96, 7.244, 9.557], [6.759, 5.688, 0.646], [7.421, 2.313, 7.008], [0.079, 2.102, 4.545], [7.464, 6.002, 5.404], [7.528, 9.52, 10.677], [9.688, 6.012, 3.88], [4.43, 3.916, 6.517], [7.489, 5.124, 9.093], [6.194, 3.654, 4.805], [2.466, 6.56, 2.808], [8.67, 6.963, 1.527], [4.747, 1.468, 10.78], [6.071, 8.965, 8.587], [10.606, 8.057, 2.632], [8.723, 9.483, 1.979], [2.566, 4.515, 4.642], [4.587, 0.074, 8.699], [8.774, 2.807, 9.133], [2.394, 2.295, 3.426], [1.535, 9.654, 10.532], [0.151, 0.206, 6.315], [8.505, 1.225, 5.058], [8.844, 4.467, 2.048], [2.325, 7.493, 7.454], [8.459, 9.409, 8.474], [1.932, 9.375, 5.887], [10.587, 8.527, 4.994], [0.156, 4.509, 5.544], [5.626, 4.552, 2.437], [7.022, 10.021, 3.915]], "Si": [[5.11, 1.889, 7.256], [2.763, 0.697, 9.748], [0.319, 3.09, 9.307], [1.919, 0.638, 4.874], [4.299, 8.016, 3.274], [8.95, 0.646, 7.434], [7.59, 7.317, 9.911], [0.672, 1.569, 2.196], [4.026, 9.239, 7.13], [5.26, 9.924, 10.776], [7.364, 5.748, 3.152], [2.976, 5.454, 6.773], [5.347, 5.321, 9.583], [9.693, 6.44, 6.143], [6.331, 1.349, 4.456]], "Ta": [[9.896, 8.604, 10.608], [6.469, 8.145, 1.868], [6.921, 0.803, 9.314], [6.469, 10.486, 6.583], [0.71, 5.351, 7.998], [4.33, 10.29, 4.694], [4.768, 2.202, 2.442], [7.252, 3.127, 0.395], [1.668, 4.866, 0.045], [1.324, 6.699, 5.02], [6.999, 0.503, 1.716], [8.75, 3.713, 4.801], [4.836, 5.672, 4.579], [3.232, 3.203, 8.956], [10.766, 8.622, 7.458], [5.128, 6.871, 7.413], [1.855, 2.844, 6.319], [0.487, 4.091, 2.98], [9.563, 5.226, 10.363], [1.906, 9.186, 3.366]]}}, "structure_relaxed_by_dft": {"cubic_cell_side_angstrom": 10.794, "positions_angstrom": {"Al": [[10.025, 10.475, 3.891], [9.261, 0.656, 0.209], [2.684, 0.263, 1.568], [3.346, 8.296, 9.546], [8.418, 8.117, 4.018], [1.616, 7.609, 0.942], [6.621, 4.463, 6.931], [4.219, 6.274, 1.063], [3.147, 4.386, 2.378], [7.641, 7.776, 6.965]], "Ni": [[3.683, 8.67, 1.159], [5.429, 7.596, 10.431], [4.819, 10.38, 2.316], [3.693, 7.877, 5.428], [3.151, 0.716, 6.773], [0.301, 10.259, 1.671], [4.124, 2.121, 4.939], [8.991, 4.615, 7.261], [9.381, 6.872, 8.485], [3.193, 5.872, 9.32], [5.828, 3.116, 8.889], [6.097, 8.088, 4.853], [9.16, 1.565, 2.637], [0.021, 6.003, 1.55], [10.547, 10.526, 9.071], [7.195, 2.805, 2.787], [8.861, 9.599, 5.991], [10.056, 2.989, 0.668], [10.182, 2.58, 6.992], [1.302, 1.4, 8.224], [2.573, 2.557, 0.871], [4.438, 3.959, 0.256], [2.117, 9.897, 8.269], [0.792, 1.239, 10.697], [0.955, 7.195, 9.532], [6.807, 5.724, 0.607], [7.464, 2.23, 7.042], [0.057, 2.101, 4.513], [7.448, 6.002, 5.401], [7.532, 9.46, 10.687], [9.643, 6.011, 3.861], [4.463, 3.901, 6.448], [7.452, 5.142, 9.006], [6.144, 3.76, 4.661], [2.492, 6.6, 2.883], [8.642, 7.055, 1.487], [4.784, 1.459, 0.018], [6.013, 8.918, 8.541], [10.596, 8.067, 2.582], [8.738, 9.561, 1.984], [2.585, 4.545, 4.65], [4.626, 0.178, 8.666], [8.684, 2.889, 9.109], [2.332, 2.333, 3.363], [1.602, 9.641, 10.566], [0.206, 0.229, 6.285], [8.67, 1.13, 5.215], [8.774, 4.519, 2.031], [2.405, 7.423, 7.476], [8.475, 9.373, 8.503], [1.956, 9.379, 5.91], [10.64, 8.42, 4.958], [0.108, 4.503, 5.531], [5.584, 4.634, 2.378], [7.155, 10.179, 3.958]], "Si": [[5.134, 1.838, 7.08], [2.796, 0.709, 9.814], [0.21, 3.022, 9.31], [1.936, 0.612, 4.781], [4.283, 8.096, 3.282], [9.062, 0.605, 7.514], [7.578, 7.339, 9.805], [0.558, 1.637, 2.154], [4.069, 9.309, 7.14], [5.267, 9.934, 10.738], [7.315, 5.827, 3.157], [2.973, 5.301, 6.975], [5.35, 5.331, 9.584], [9.703, 6.455, 6.112], [6.479, 1.51, 4.666]], "Ta": [[9.946, 8.547, 10.626], [6.437, 8.203, 1.961], [6.971, 0.793, 9.319], [6.565, 10.41, 6.602], [0.673, 5.257, 8.007], [4.445, 10.402, 4.673], [4.765, 2.238, 2.469], [7.164, 3.157, 0.333], [1.586, 4.747, 0.039], [1.424, 6.672, 5.206], [6.949, 0.506, 1.646], [8.696, 3.621, 4.773], [4.771, 5.759, 4.569], [3.144, 3.17, 8.916], [0.038, 8.601, 7.454], [5.111, 6.829, 7.428], [1.843, 2.828, 6.243], [0.394, 4.103, 2.99], [9.463, 5.265, 10.419], [1.874, 9.136, 3.402]]}}, "notes_on_the_results": {"why_null": "Values of youngs_modulus_gpa, bulk_modulus_gpa and shear_modulus_gpa that aren't known to be sound are left out."}, "run_times": ["melt and quench on the learned potential PET-MAD-S 1.6, 6 runs (100 atoms): 5,220 to 6,069 s each on 4 vCPUs (AMD EPYC, Intel Xeon).", "r²SCAN relaxation in VASP, 6 runs (100 atoms): 796 to 1,998 s each on 16 vCPUs (AMD EPYC, Intel Xeon).", "r²SCAN elastic constants in VASP, 6 runs (100 atoms): 1,036 to 1,690 s each on 16 vCPUs (AMD EPYC, Intel Xeon)."]}